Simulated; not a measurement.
{"formula": "FeS2", "space_group": "Pa-3", "property": "the gap in a hybrid whose share of exact exchange follows the crystal's screening", "method": {"name": "a dielectric-dependent hybrid, starting from the crystal as relaxed in r²SCAN", "program": "dft", "run_in": "DD-r²SCANH", "in_general": "DD-r²SCANH is r²SCAN with a share 1/ε∞ of exact exchange at every range. Elements beyond Ni bring spin–orbit coupling, except beside some lanthanides. Zero-point motion, narrowing wide gaps by up to 1 eV, is omitted. Allowing for both, over 39 solids (Riemelmoser et al., 2026, Nat. Commun. 17, 8323) its mean error was 0.1 eV for gaps under 4.5 eV and 0.4 above. HSE06 rivals it only below 2 eV. The DFT code gives the permittivity and the levels, and our own scripts find the band edges among them.", "caveats": ["If this gap lies between the filled and the empty d levels of Fe, a hybrid may overstate it, since in pyrite HSE06 sets such levels over 1 eV farther apart than GW does (Zhang and Jiang, 2021, Front. Chem. 9, 747972).", "This hybrid has no fitted number, but its authors chose r²SCAN as its base by agreement with measured band gaps, and this crystal may have been among those compared."]}, "notes": ["The DFT code calculated the crystal as relaxed in r²SCAN, with no atom moved, in the dielectric-dependent hybrid DD-r²SCANH, which here is r²SCAN with 6.6% exact exchange at every range.", "That share is the inverse of the electronic permittivity, which by perturbation theory in r²SCAN is 15.1.", "If this gap lies between the filled and the empty d levels of Fe, a hybrid may overstate it, since in pyrite HSE06 sets such levels over 1 eV farther apart than GW does (Zhang and Jiang, 2021, Front. Chem. 9, 747972)."], "values": {"band_gap_by_DD-r²SCANH_in_eV": 1.51, "excess_of_the_least_direct_gap_over_the_band_gap_by_DD-r²SCANH_in_eV": 0.06, "electronic_permittivity_by_r²SCAN": 15.12}, "structure": {"cell": {"a": 5.403}, "sites": [["Fe", "4a", 0, 0, 0], ["S", "8c", 0.385, 0.385, 0.385]], "relaxed_in": "r²SCAN", "starting_structure": "a measured one from the Crystallography Open Database"}, "notes_on_the_results": {"notes": ["Band gap in DD-r²SCANH, without spin–orbit coupling: 1.51 eV, indirect, from a point near k = (0.45, 0, 0) to Γ. The least direct gap is 1.57 eV, at Γ. Here k is in the reciprocal axes of the conventional cell."]}, "run_times": {"this_calculation": ["r²SCAN DFPT permittivity and Born charges with their ground state (12 atoms, 128 k-points, 128-point k-mesh for the field's response in a reduced basis, 768-point k-mesh for the sum of the electric susceptibility): 43 s on 16 vCPUs (Intel Xeon).", "r²SCAN-based global hybrid single point (12 atoms, 5×5×5 k-mesh): 13 s on 16 vCPUs (Intel Xeon).", "r²SCAN-based global hybrid single point with band energies (12 atoms, 5×5×5 k-mesh, bands at 4 k-points): 64 s on 16 vCPUs (AMD EPYC).", "Together these used 32 vCPU-minutes."]}}